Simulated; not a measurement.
{"formula": "C3H10NO3P", "space_group": "P2_1", "property": "refractive index and optical absorption", "method": {"name": "r²SCAN+rVV10 by independent particles, moved to HSE06's gap, without excitons, local fields, phonons or spin–orbit coupling", "program": "dft", "known_error": "In our tests on three crystals of molecules or rare-gas atoms the refractive index was 6 to 9% too high, partly because their relaxed cells are denser than the measured ones."}, "notes": ["The onsets rest on HSE06's gap, which is too narrow in such crystals, and leave out excitons, which lower a real edge and so take back much of that error, or reverse it. In our two tests, that gap lay 0.3 and 0.4 eV above the measured edge of absorption.", "The remaining notes are on the crystal's structure and ground state.", "In a crystal of molecules, the gap in r²SCAN+rVV10 was typically 35 to 45% narrower than by G₀W₀ in our tests."], "structure": {"cell": {"a": 9.326, "b": 6.21, "c": 10.539, "beta": 105.37}, "sites": [["C", "2a", 0.1023, 0, 0.0606], ["C", "2a", 0.1969, 0.8269, 0.737], ["C", "2a", 0.204, 0.1507, 0.1586], ["C", "2a", 0.2262, 0.0788, 0.3011], ["C", "2a", 0.3346, 0.8371, 0.8527], ["C", "2a", 0.3653, 0.6301, 0.9331], ["H", "2a", -0.0045, 0.981, 0.0838], ["H", "2a", 0.0405, 0.6876, 0.2707], ["H", "2a", 0.0814, 0.065, 0.9613], ["H", "2a", 0.1012, 0.7764, 0.7718], ["H", "2a", 0.1106, 0.6354, 0.5687], ["H", "2a", 0.1183, 0.0571, 0.3221], ["H", "2a", 0.1507, 0.8397, 0.0625], ["H", "2a", 0.1562, 0.3128, 0.1488], ["H", "2a", 0.2486, 0.5168, 0.6783], ["H", "2a", 0.2644, 0.4012, 0.3589], ["H", "2a", 0.2674, 0.5785, 0.9636], ["H", "2a", 0.287, 0.2266, 0.4867], ["H", "2a", 0.288, 0.718, 0.5858], ["H", "2a", 0.3124, 0.1639, 0.1372], ["H", "2a", 0.3189, 0.9702, 0.9156], ["H", "2a", 0.3986, 0.4981, 0.8785], ["H", "2a", 0.4186, 0.2513, 0.4117], ["H", "2a", 0.4304, 0.8809, 0.8163], ["H", "2a", 0.4546, 0.656, 1.0222], ["H", "2a", 0.458, 0.2638, 0.7018], ["P", "2a", 0.1465, 0.0867, 0.653], ["P", "2a", 0.3229, 0.8218, 0.3443], ["O", "2a", 0.0453, 0.0348, 0.5208], ["O", "2a", 0.0699, 0.2163, 0.746], ["O", "2a", 0.2089, 0.6464, 0.2939], ["O", "2a", 0.2867, 0.211, 0.653], ["O", "2a", 0.3962, 0.816, 0.4903], ["O", "2a", 0.441, 0.8279, 0.2614], ["N", "2a", 0.2135, 0.6646, 0.6377], ["N", "2a", 0.304, 0.2489, 0.3939]], "relaxed_in": "r²SCAN+rVV10", "starting_structure": "a measured one from the Crystallography Open Database"}, "values": {"refractive_index_at_long_wavelengths": 1.57, "electronic_permittivity": 2.47, "refractive_index_at_589_nm": 1.58, "refractive_index_at_589_nm_by_polarisation": {"along b": 1.57, "at 29° from c": 1.57, "at 44° from a": 1.6}, "birefringence_at_long_wavelengths": 0.023, "birefringence_at_589_nm": 0.023, "abbe_number": 75, "onset_of_direct_absorption_at_1_per_μm_eV": 7.7, "onset_above_band_gap_eV": 0.23, "onset_of_direct_absorption_at_10_per_μm_eV": 8.46, "direct_absorption_at_589_nm_per_μm": 0, "efficiency_of_an_ideal_solar_cell_0.5_μm_thick_by_direct_absorption_percent": 0.0}, "ground_state": {"method": "r²SCAN+rVV10", "program": "dft", "energy_above_hull_meV_per_atom": 69, "magnetic_order": "none"}, "notes_on_the_results": {"notes": ["Every transition is moved up by 1.21 eV, which makes the least direct gap 7.48 eV, as in HSE06. That is also its band gap, to within 0.02 eV.", "The transition across r²SCAN+rVV10's least direct gap, at Γ, is weak: its Kane energy 2|p|²/m is 0.29 eV, as a mean over polarisations. The first transition at that point whose mean Kane energy is 1 eV or more lies 1.32 eV higher.", "Some polarisation reaches 1 per μm at 7.50 eV, and at 8.02 eV all of them do, a spread of 0.52 eV. The first polarisation lies along b and the last at 12° from c, 90° apart."]}, "run_times": {"this_property": ["HSE06 single point with band energies (72 atoms, 12 k-points, bands at 7 k-points): 47 s on 16 vCPUs (AMD EPYC).", "r²SCAN+rVV10 single point with independent-particle optics (72 atoms, 32 k-points, 16-point k-mesh for the optics, 264 bands, k·p interpolation between the k-points): 46 s on 16 vCPUs (AMD EPYC).", "r²SCAN+rVV10 single point with independent-particle optics (72 atoms, 32 k-points, 1 k-point for the optics, 116 empty bands): 25 s on 16 vCPUs (AMD EPYC).", "Together these used 31 vCPU-minutes."]}}